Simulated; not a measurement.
{"formula": "CaAg2HfF8", "space_group": "Pmmm", "property": "lattice thermal conductivity", "of": {"temperature_K": 300}, "method": {"name": "harmonic phonons by finite displacements in r²SCAN", "program": "Our DFT code for the forces and phonopy 4.13 for the interpolation, with our own scripts for the force constants and sums", "known_error": "In our tests of r²SCAN, 11 of 136 crystals with a measured structure had an imaginary mode, and in 7 crystals whose lowest mode was at 20i to 73i cm⁻¹, VASP's lay within 9 cm⁻¹ of it."}, "notes": ["Wavevectors q are in the reciprocal axes of the conventional cell.", "The values leave out spin–orbit coupling.", "The remaining notes are on the crystal's structure and ground state.", "r²SCAN puts Cu's and Ag's filled d levels too high, so such a compound's gap is typically 1 to 2 eV too narrow, and can close."], "caution": "Some of these results are doubtful; see the notes after them.", "structure": {"cell": {"a": 3.716, "b": 5.876, "c": 7.596}, "sites": [["Ag", "2q", 0, 0, 0.2355], ["Ca", "1f", 0.5, 0.5, 0], ["Hf", "1h", 0.5, 0.5, 0.5], ["F", "2m", 0, 0.2725, 0], ["F", "2n", 0, 0.3044, 0.5], ["F", "4v", 0.5, 0.2898, 0.2826]], "relaxed_in": "r²SCAN", "starting_structure": "a calculated one from the Alexandria database"}, "values": {"conductivity_W_per_m_K": null}, "ground_state": {"method": "r²SCAN", "program": "our DFT code", "energy_above_hull_meV_per_atom": 66, "magnetic_order": "none"}, "notes_on_the_results": {"notes": ["No conductivity was calculated, since the Boltzmann equation needs every phonon to be real.", "There are imaginary modes at 4 of the 8 wavevectors that were calculated. The lowest calculated mode is 117i cm⁻¹ at q = (1/2, 0, 0). It has 100% of its kinetic energy on F. F moves furthest. So the crystal would distort at 0 K, unless zero-point motion prevents it. Heat can make such a structure stable, which harmonic phonons can't show."]}, "run_times": {"this_property": ["Our DFT code, r²SCAN single point, 15 runs (12 atoms, 96 k-points): 14 to 31 s each on 4 vCPUs, summing to 5.3 min.", "Our DFT code, r²SCAN single point, 42 runs (24 atoms, 48 k-points): 7 to 33 s each on 16 vCPUs, summing to 11 min.", "Our DFT code, r²SCAN DFPT permittivity and Born charges with their ground state (12 atoms, 48 k-points, further k-points of its own for the field's response): 23 s on 16 vCPUs (Intel Xeon).", "phonopy, phonon spectrum and thermal properties from given force constants (12 atoms): 3 s on 4 vCPUs (AMD EPYC).", "phonopy, phonon density of states from given force constants (12 atoms): 2 s on 4 vCPUs (AMD EPYC).", "Together these used 3.3 vCPU-hours."]}}